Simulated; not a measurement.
{"formula": "Sr2CoNpO6", "space_group": "P2_1/c", "property": "magnetic ground state among collinear orders", "method": {"name": "r²SCAN+U (U = 2.3 eV on Co)", "program": "dft", "known_error": "On oxides and halides with a U in our tests, it told rightly whether a magnet has a net moment or is an antiferromagnet in 158 of 184, missed measured ordered moments by 0.3 μB on average, and gave an order to 10 of 11 that really have none."}, "notes": ["The moments are spins alone, and a site's is that within a sphere whose radius is about 0.4 of its atom's shortest bond.", "The values with spin–orbit coupling rest on a further run, with no atom moved and the spins started along c. All the others leave it out. A small change in an actinide's spin doesn't show that the coupling matters little.", "A partly filled 5f shell has several states in r²SCAN, and a calculation can end in one that is up to 0.1 eV per atom above the lowest, with another gap and another ranking of the magnetic orders.", "The moments on neptunium are the spins alone, without the orbital moment, which opposes the spin and is usually as large or larger. The real moments on neptunium, and their order, may be quite different, or they may vanish.", "r²SCAN puts the filled 5f levels of neptunium too high and the empty ones too low, so the real gap may be much wider than r²SCAN's, as it was by 1.5 to 2 eV in our tests of three dioxides.", "With spin–orbit coupling a gap in r²SCAN+U is usually too narrow, so it needn't be nearer the real one than the gap without."], "caution": "Some of these results are doubtful; see the notes after them.", "values": {"magnetic_order": "ferromagnetic", "kind_of_order_is_decided_in_this_method": true, "net_moment_μB_per_formula_unit": 4.0, "magnetisation_T": 0.34, "site_moments_μB": {"Co": 2.57, "Np": 1.13}, "with_spin_orbit": {"sizes_of_spin_moments_μB": {"Co": 2.57, "Np": 1.06}, "net_spin_moment_μB_per_formula_unit": 3.95}, "without_it_on_the_same_k_points": {"sizes_of_spin_moments_μB": {"Co": 2.57, "Np": 1.13}, "net_spin_moment_μB_per_formula_unit": 4.0}, "list_of_orders": [{"order": "parallel spins", "energy_meV_per_magnetic_atom": 0}, {"order": "spins opposed in half of the Co–Np pairs at 4.07 Å, none at 4.09 Å and 2/5 of the Co–Co pairs at 5.77 Å", "energy_meV_per_magnetic_atom": 10.8}, {"order": "spins opposed in all of the Co–Np pairs at 4.07 Å, none at 4.09 Å and 4/5 of the Co–Co pairs at 5.77 Å", "energy_meV_per_magnetic_atom": 19.7}]}, "structure": {"cell": {"a": 5.765, "b": 5.795, "c": 9.97, "beta": 125.23}, "sites": [["Sr", "4e", 0.2423, 0.0332, 0.749], ["Co", "2a", 0, 0, 0], ["Np", "2d", 0.5, 0, 0.5], ["O", "4e", 0.1827, 0.2134, 0.465], ["O", "4e", 0.2492, 0.7178, 0.4615], ["O", "4e", 0.3221, 0.0167, 0.252]], "relaxed_in": "r²SCAN+U (U = 2.3 eV on Co)", "starting_structure": "a calculated one from the Alexandria database"}, "ground_state": {"method": "r²SCAN+U", "program": "dft", "energy_above_hull_meV_per_atom": 0}, "notes_on_the_results": {"notes": ["By their coarse meshes of k-points, the list's energies can be several meV off.", "The pairs that O bridges at over 140° are Co–O–Np at 4.07 Å (157°) and 4.09 Å (157 to 158°).", "This is the lowest state found from 18 collinear starts. The list's distances and energies, per Co or Np atom, are from rougher runs with fewer k-points, on the structure relaxed from parallel spins. With the full k-points, and relaxed only where that promised a gain, the best other state of short period (spins opposed in all of the Co–Np pairs at 4.07 Å, none at 4.09 Å and 4/5 of Co–Co at 5.77 Å) lies 19.7 meV per Co or Np atom higher. An order that turns over less often, as with two layers up and two down, or unevenly, as with one spin in four, lies closer to parallel spins, at +10.8 meV per Co or Np atom with the full k-points, but isn't counted as the best other state. The list leaves out further states, from +22 up.", "The electrons with a U may settle in several states, and this is the lowest that a search found in this cell."]}}